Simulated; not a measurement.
{"formula": "Ca3Pt3Cu", "space_group": "Cmcm", "property": "electric field gradients and quadrupole couplings", "method": {"name": "r²SCAN", "program": "dft", "known_error": "These runs use's own PAW data, which differ from the ground state's."}, "notes": ["The gradients are for atoms at rest. Vzz is the tensor's principal value of largest size. A coupling is the size of eQVzz/h, for the isotope's tabulated quadrupole moment Q (Stone, IAEA, INDC(NDS)-0833, 2021). A site's number counts its element's sites in the structure's order.", "Spin–orbit coupling is left out, which can move the gradients at and beside Pt. In our tests it moved some heavy elements' by next to nothing, and Bi's in Bi₂Se₃ by over half."], "caution": "Some of these results are doubtful; see the notes after them.", "structure": {"cell": {"a": 4.238, "b": 10.216, "c": 13.78}, "sites": [["Ca", "4c", 0, 0.0035, 0.25], ["Ca", "8f", 0, 0.2862, 0.103], ["Pt", "4c", 0, 0.71, 0.25], ["Pt", "8f", 0, 0.4231, 0.584], ["Cu", "4a", 0, 0, 0]], "relaxed_in": "r²SCAN", "starting_structure": "a calculated one from the Alexandria database"}, "values": {"sites": {"Ca1": {"Vzz_1e21_V_per_m2": -0.43, "asymmetry": 0.85, "isotope": "43Ca", "quadrupole_coupling_size_MHz": 0.428, "highest_NQR_line_MHz": 0.085}, "Ca2": {"Vzz_1e21_V_per_m2": 2.86, "asymmetry": 0.64, "isotope": "43Ca", "quadrupole_coupling_size_MHz": 2.82, "highest_NQR_line_MHz": 0.579}, "Pt1": {"Vzz_1e21_V_per_m2": -33.3, "asymmetry": 0.26, "Vzz_axis": "along c"}, "Pt2": {"Vzz_1e21_V_per_m2": 28.6, "asymmetry": 1.0}, "Cu": {"Vzz_1e21_V_per_m2": 5.26, "asymmetry": 0.71, "isotope": "63Cu", "quadrupole_coupling_size_MHz": 28.0, "highest_NQR_line_MHz": 15.1}}}, "ground_state": {"method": "r²SCAN", "program": "dft", "energy_above_hull_meV_per_atom": 17, "magnetic_order": "none"}, "notes_on_the_results": {"notes": ["By Löwdin's projections in the DFT code, Pt1's d orbitals hold 9.17 electrons, and dxy + dx²−y² − (dxz + dyz)/2 − dz² is +0.09, with z along the axis of Vzz; Pt2's d orbitals hold 9.20 electrons, and dxy + dx²−y² − (dxz + dyz)/2 − dz² is −0.08, with z along the axis of Vzz. These counts move charge from anions to cations, so they compare only between sites with like neighbours, and to about 0.03 electron. A positive imbalance makes Vzz more positive, but uneven p orbitals, which aren't counted, often outweigh it.", "The gradient at Pt1 and Pt2 is what is left of large parts that cancel.", "At Ca1, Ca2 and Cu, a coarser mesh of k-points may change the gradient by up to a quarter, or by 0.04 × 10²¹ V/m² where it is small.", "We haven't compared a gradient at Pt1 and Pt2 with measurement, so the known error doesn't cover it.", "Where the asymmetry is near 1, Vzz's sign and axis say little."]}, "run_times": {"this_property": ["r²SCAN single point with electric field gradients (14 atoms, 768 k-points): 2.4 min on 4 vCPUs (Intel Xeon).", "r²SCAN single point with electric field gradients on a coarser k-mesh as a check (14 atoms, 288 k-points): 90 s on 4 vCPUs (Intel Xeon).", "r²SCAN single point (14 atoms, 288 k-points): 18 s on 16 vCPUs (AMD EPYC).", "Together these used 20 vCPU-minutes."]}}